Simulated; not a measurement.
{"formula": "PdSe2", "space_group": "Pbca", "property": "the gap in a hybrid made for molecules, with unscreened exchange at long range", "method": {"name": "a long-range corrected hybrid, starting from the crystal as relaxed in r²SCAN", "program": "dft", "settings": {"hybrid": "CAM-B3LYP"}, "run_in": "CAM-B3LYP", "as_run": ["The DFT code calculated the crystal as relaxed in r²SCAN, with no atom moved, in CAM-B3LYP, which has 19% exact exchange at short range and 65% at long range, with parameters fitted to molecules."], "in_general": "CAM-B3LYP (Yanai et al., 2004) and LC-ωPBE (Vydrov and Scuseria, 2006) lack a crystal's screening. Spin–orbit coupling and zero-point motion are left out. Allowing for those, in our tests CAM-B3LYP's gaps were 1 to 3 eV too wide in semiconductors and main-group oxides, and LC-ωPBE's 4 to 5, reaching 5 and 7 with partly filled d shells. CAM-B3LYP was within about 1 eV in alkali halides and alkaline-earth fluorides. The DFT code gives the levels and the moments. Our own scripts find the band edges, taking levels between the k-mesh's points from a like hybrid of shorter range."}, "notes": ["The DFT code calculated the crystal as relaxed in r²SCAN, with no atom moved, in CAM-B3LYP, which has 19% exact exchange at short range and 65% at long range, with parameters fitted to molecules."], "values": {"band_gap_by_CAM-B3LYP_in_eV": 3.62}, "structure": {"cell": {"a": 5.763, "b": 5.905, "c": 8.142}, "sites": [["Pd", "4a", 0, 0, 0], ["Se", "8c", 0.1113, 0.119, 0.4111]], "relaxed_in": "r²SCAN", "starting_structure": "a measured one from the Crystallography Open Database"}, "notes_on_the_results": {"notes": ["Band gap (CAM-B3LYP): 3.62 eV, indirect, from a point near k = (0.25, 0, 0) to a point near k = (0.35, 0.44, 0.03). The least direct gap is 4.20 eV, at a point near k = (0.29, 0, 0). r²SCAN's own gap is 0.36 eV, from Γ to a point near k = (0.35, 0.44, 0.03), and its least direct gap is 0.92 eV. Here k is in the reciprocal axes of the conventional cell."]}, "run_times": {"this_calculation": ["CAM-B3LYP single point (12 atoms, 64 k-points): 85 s on 16 vCPUs (AMD EPYC).", "The DFT code, double-range-separated hybrid single point with band energies (12 atoms, 64 k-points, bands at 5 k-points): 2.0 min on 16 vCPUs (AMD EPYC).", "Together these used 55 vCPU-minutes."]}}